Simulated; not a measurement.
{"formula": "NH4Sb4F13", "space_group": "I-4", "property": "Mössbauer parameters", "of": {"nucleus": "121Sb"}, "method": {"name": "r²SCAN", "program": "dft", "known_error": "In our tests its isomer shifts missed 16 measured ones by 0.5 mm/s on average, and its quadrupole couplings missed 83 measured ones of various elements, three of them Sb's, by 10% in the median."}, "notes": ["The parameters are for atoms at rest. Velocities are for the γ ray of 37.13 keV. The coupling is eQVzz, for the ground level's tabulated quadrupole moment Q of −543 mb (Stone, IAEA, INDC(NDS)-0833, 2021).", "The isomer shift is against InSb, from the density at the nucleus by a straight line that is fitted to the measured shifts of 16 sites. In our tests that line put InSb itself at +0.47 mm/s, and not at zero. How well it ranks similar crystals hasn't been tested.", "Spin–orbit coupling is left out, which can move the gradients at and beside Sb. In our tests it moved some heavy elements' by next to nothing, and Bi's in Bi₂Se₃ by over half.", "The remaining notes are on the crystal's structure and ground state.", "In a crystal of molecules, the gap in r²SCAN was typically 35 to 45% narrower than by G₀W₀ in our tests."], "structure": {"cell": {"a": 9.541, "c": 6.489}, "sites": [["N", "2a", 0, 0, 0], ["H", "8g", 0.0362, 0.0787, 0.0926], ["Sb", "8g", 0.0234, 0.7012, 0.497], ["F", "2c", 0, 0.5, 0.25], ["F", "8g", 0.0833, 0.6327, 0.9044], ["F", "8g", 0.0728, 0.1502, 0.6554], ["F", "8g", 0.0961, 0.2316, 0.2725]], "relaxed_in": "r²SCAN", "starting_structure": "a calculated one from the Open Quantum Materials Database"}, "values": {"sites": {"Sb": {"isomer_shift_mm_per_s": -6.81, "quadrupole_coupling_mm_per_s": 16.01, "Vzz_1e21_V_per_m2": -36.5, "asymmetry": 0.08, "Vzz_axis": "at right angles to c"}}}, "ground_state": {"method": "r²SCAN", "program": "dft", "energy_above_hull_meV_per_atom": 0, "magnetic_order": "none"}, "notes_on_the_results": {"notes": ["By Löwdin's projections, Sb's valence shell holds 1.80 s and 1.48 p electrons, of which the p orbital along the axis of Vzz holds 0.65 electrons, and the two across it 0.41 each on average. These counts move charge from anions to cations, so they compare only between sites with like neighbours, and to about 0.03 electron. In our tests such counts followed large changes of a gradient, but not always those of about 10%. In a few test crystals an s electron was worth about −19 mm/s of shift, and a p electron +1."]}, "run_times": {"this_property": ["r²SCAN single point with electric field gradients (22 atoms, 160 k-points): 10 s on 16 vCPUs (Intel Xeon).", "r²SCAN single point (22 atoms, 160 k-points): 9 s on 16 vCPUs (AMD EPYC).", "Together these used 5.1 vCPU-minutes."]}}